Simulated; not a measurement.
{"formula": "SrCaV2O6", "space_group": "Pmc2_1", "property": "dielectric response", "method": {"name": "PBEsol+U (U = 2.4 eV on V) perturbation theory, at 0 K, in its magnetic order", "program": "dft", "known_error": "In our tests of PBEsol on magnetic insulators, nearly all with a U, the electronic permittivity was typically 17% above the measured one (17 crystals, whose mean errors ran from 5 to 40%), and the static one typically 15% off, mostly too high, and at worst by about 43% (19, many measured at room temperature)."}, "notes": ["The indices and the reflectance, at normal incidence, hold well below the gap and above the vibrations, and the polarisability is by Clausius and Mossotti's relation. A single permittivity is a mean over directions, and the single index and the reflectance follow from the mean electronic permittivity. The principal indices are listed lowest first, and the birefringence is their spread.", "Tensors have x along a and y in the plane of a and b, and a Born tensor is that of the atom at its site's listed position, with a row for each direction of the field. An element's sites are numbered in the structure's order.", "The listed frequencies are harmonic, at Γ and transverse, with each degenerate set given once. Stability away from Γ wasn't calculated.", "The static permittivity is for a cell that keeps its shape, so it leaves out any part from a piezoelectric strain.", "The remaining notes are on the crystal's structure and ground state.", "r²SCAN+U can choose the wrong magnetic order, or give one to a crystal that really has none.", "A U can give moments to a compound with one d electron that really has none, as it does the metal SrVO₃, and VO₂, whose ions really pair."], "caution": "Some of these results are doubtful; see the notes after them.", "structure": {"cell": {"a": 7.793, "b": 5.37, "c": 5.335}, "sites": [["Sr", "2a", 0, 0.2481, 0], ["Ca", "2b", 0.5, 0.2476, 0.034], ["V", "4c", 0.2547, 0.2485, 0.5128], ["O", "2a", 0, 0.2844, 0.5135], ["O", "2b", 0.5, 0.1979, 0.5042], ["O", "4c", 0.2359, 0.0359, 0.2421], ["O", "4c", 0.2786, 0.4639, 0.7803]], "relaxed_in": "r²SCAN+U (U = 1 eV on V)", "starting_structure": "a calculated one from the Alexandria database"}, "values": {"static_permittivity": 58.5, "electronic_permittivity": 9.31, "ionic_permittivity": 49.2, "refractive_index": 3.05, "principal_refractive_indices": [2.81, 3.149, 3.183], "birefringence": 0.373, "reflectance_below_the_gap": 0.256, "electronic_polarisability_Å3_per_formula_unit": 19.3, "static_permittivity_tensor": [[41.3, 0, 0], [0, 64.8, 0], [0, 0, 69.4]], "electronic_permittivity_tensor": [[7.9, 0, 0], [0, 9.92, 0], [0, 0, 10.1]], "born_charges_e": [{"site": "Sr", "mean": 2.6, "tensor": [[2.54, 0, 0], [0, 2.6, 0.19], [0, -0.47, 2.66]]}, {"site": "Ca", "mean": 2.57, "tensor": [[2.48, 0, 0], [0, 2.56, 0.3], [0, -0.55, 2.66]]}, {"site": "V", "mean": 6.5, "tensor": [[6.13, -0.37, 0.07], [0.49, 6.42, 1.98], [0.49, 1.21, 6.96]]}, {"site": "O1", "mean": -2.87, "tensor": [[-5.08, 0, 0], [0, -1.72, -0.27], [0, -0.24, -1.82]]}, {"site": "O2", "mean": -2.85, "tensor": [[-5.07, 0, 0], [0, -1.74, -0.35], [0, -0.21, -1.75]]}, {"site": "O3", "mean": -3.16, "tensor": [[-1.81, 0.11, -0.1], [-0.07, -3.68, -2.02], [-0.24, -1.76, -4.0]]}, {"site": "O4", "mean": -3.06, "tensor": [[-1.75, 0.09, -0.08], [-0.22, -3.59, -1.88], [-0.32, -1.67, -3.84]]}], "infrared_active_frequencies_cm-1": [96, 110, 113, 118, 121, 126, 133, 165, 167, 172, 182, 185, 188, 194, 208, 212, 228, 234, 267, 279, 289, 290, 308, 309, 327, 329, 330, 343, 384, 409, 415, 429, 453, 462, 467, 508, 525, 526, 536, 547, 563, 564, 707, 753], "permittivity_that_each_adds": [2.16, 0.78, 0.0, 0.42, 4.19, 2.79, 0.01, 5.79, 0.36, 0.38, 1.4, 0.92, 0.28, 1.82, 0.89, 5.59, 1.03, 8.02, 1.2, 0.05, 5.54, 0.01, 0.13, 0.62, 0.43, 0.81, 0.7, 0.29, 0.01, 0.07, 0.0, 0.01, 0.02, 0.01, 0.02, 0.13, 0.0, 0.17, 0.01, 0.19, 0.84, 1.05, 0.05, 0.0], "other_optical_frequencies_cm-1": [115, 153, 171, 184, 230, 280, 322, 406, 443, 461, 541, 572, 774], "highest_polar_longitudinal_frequency_cm-1": 753}, "ground_state": {"method": "r²SCAN+U", "program": "dft", "energy_above_hull_meV_per_atom": 30, "magnetic_order": "antiferromagnetic"}, "notes_on_the_results": {"notes": ["In r²SCAN+U the gap is under 0.3 eV, so the crystal was relaxed again in PBEsol+U, with a U of 2.4 eV on V. These results are for that crystal, and the structure that is given is the one from which it began. The new cell is 1.3% smaller, and its gap on the k-mesh is 0.23 eV.", "The k-mesh may be coarse for the vibrations. It wasn't refined further, since a small error in their forces would change the static permittivity by under 4%.", "The least direct gap is only 0.37 eV in PBEsol+U, whose gaps are usually too narrow, so the electronic permittivity and the figures that grow with it may be too large. In our tests r²SCAN's ε∞ was 7% above measurement in GaAs, but 29% in Cu₂O, whose band edge has d states.", "Of the 49.2 that the ions add to the mean permittivity, 8.02 comes from the vibration at 234 cm⁻¹ (kinetic energy 49% V and 47% O), 5.79 from that at 165 cm⁻¹ (42% Sr, 30% O and 22% Ca) and 5.59 from that at 212 cm⁻¹ (47% O, 39% V and 11% Ca). The lowest vibration that adds 0.1 or more is at 96 cm⁻¹ (75% O and 16% Sr), and adds 2.16. The polar vibrations' mean frequency, weighted by what each adds and taken over inverse squares, is 176 cm⁻¹.", "The lowest optical vibration's kinetic energy is 75% O and 16% Sr, and the highest one's 100% O.", "With so narrow a gap the electronic permittivity can be far off.", "A separate calculation in HSE06, on the structure that is given, gave a mean electronic permittivity of 5.81. HSE06 was usually the nearer to measurement in our tests on magnets, so this record's electronic permittivity and indices may be too high by more than its known error says. But with so narrow a gap HSE06's can be far off too."]}, "run_times": {"this_property": ["PBEsol+U single point, 4 runs (20 atoms, spin-polarised): from 8 s (24 k-points, light settings) to 15 s (36 k-points) on 4 vCPUs (AMD EPYC), summing to 46 s.", "PBEsol+U single point, 2 runs (20 atoms, spin-polarised): 15 s (200 k-points) and 25 s (192 k-points) on 16 vCPUs.", "PBEsol+U search for the lowest filling of the orbitals, 2 runs (20 atoms, 18 k-points, spin-polarised, light settings): 8 to 51 s each on 4 vCPUs (AMD EPYC).", "PBEsol+U relaxation (20 atoms, 90 k-points, spin-polarised, 7 steps): 43 s on 16 vCPUs (Intel Xeon).", "PBEsol+U single point with band energies, 3 runs (20 atoms, 200 k-points, spin-polarised): from 18 s (bands at 35 k-points) to 48 s (bands at 182 k-points) on 16 vCPUs, summing to 98 s.", "PBEsol+U DFPT Γ-point phonons, permittivity and Born charges with their ground state (20 atoms, 200 k-points, further k-points of its own for the field's response, spin-polarised): 15 min on 16 vCPUs (Intel Xeon).", "Together these used 5.0 vCPU-hours."]}}